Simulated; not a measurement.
{"formula": "BaGa2Ge2O8", "space_group": "P2_1/c", "property": "the electronic and static permittivities, Born charges and optical vibrations at Γ", "method": {"name": "the dielectric response, starting from the crystal as relaxed in BLYP", "program": "our DFT code", "run_in": "BLYP", "as_run": ["Our DFT code calculated the response to a field and the vibrations at Γ by perturbation theory in BLYP, for the relaxed crystal."], "by_quantity": ["birefringence: BLYP, of the electrons alone, at long wavelengths; in size", "refractive index: BLYP, of the electrons alone, at long wavelengths"], "in_general": "Perturbation theory gives the electronic permittivity and, except in most magnets, the Born charges. Where it can't take the ground state's functional, another stands in. Harmonic vibrations give the ions' part. Against measurements, r²SCAN's electronic permittivity was typically 5% off (HSE06's 2%), at worst 31% high or 66% low, and the top frequency 3%. Across 120 crystals, r²SCAN's static permittivity was typically 4% off below 20, and 21% above. Our DFT code gives the electrons' response and force constants. A repeat uses VASP. Our own scripts take slopes where runs give only forces or Berry phases, impose symmetry and sum rules, find the modes, and apply Gonze and Lee's formulas."}, "notes": ["Our DFT code calculated the response to a field and the vibrations at Γ by perturbation theory in BLYP, for the relaxed crystal."], "values": {"electronic_permittivity": 3.03, "static_permittivity": 8.1, "refractive_index": 1.742, "birefringence": 0.027, "lowest_optical_vibration_at_Γ_in_cm⁻¹": 52, "highest_vibration_at_Γ_without_the_longitudinal_shift_in_cm⁻¹": 819, "highest_vibration_at_Γ_with_the_longitudinal_shift_in_cm⁻¹": 837}, "structure": {"cell": {"a": 8.964, "b": 10.174, "c": 9.627, "beta": 90.4}, "sites": [["Ba", "4e", 0.2499, 0.0847, 0.1064], ["Ga", "4e", 0.0699, 0.6924, 0.0634], ["Ga", "4e", 0.4327, 0.0817, 0.7244], ["Ge", "4e", 0.0631, 0.085, 0.7317], ["Ge", "4e", 0.4387, 0.6969, 0.0666], ["O", "4e", 0.0086, 0.0742, 0.3061], ["O", "4e", 0.0568, 0.6341, 0.6291], ["O", "4e", 0.0622, 0.1954, 0.5891], ["O", "4e", 0.2449, 0.0869, 0.8099], ["O", "4e", 0.2602, 0.6471, 0.0094], ["O", "4e", 0.4322, 0.196, 0.5743], ["O", "4e", 0.4422, 0.6369, 0.6282], ["O", "4e", 0.4901, 0.0863, 0.3037]], "relaxed_in": "BLYP", "starting_structure": "a measured one from the Crystallography Open Database"}, "notes_on_the_results": {"notes": ["Electronic permittivity ε∞, with the ions held: 3.08 along b, and from 2.98 to 3.05 in the plane of a and c, with a mean of 3.03. Well below the gap and above the vibrations, the mean gives a refractive index of 1.742, and the birefringence is 0.027.", "Born charges in e, as means over directions, with their range over an element's sites: Ba +2.74, Ga +2.77 to +2.84, Ge +3.10 to +3.17, O −1.89 to −1.72.", "Static permittivity, with the ions free and the cell held: 7.80 along b, and from 8.15 to 8.29 in the plane of a and c, with a mean of 8.08. Of the 5.04 that the ions add to the mean, 0.54 comes from the vibration at 89 cm⁻¹ (kinetic energy 59% Ba, 16% Ga, 13% Ge and 12% O) and 0.52 from that at 71 cm⁻¹ (76% Ba and 12% O). The lowest vibration that adds 0.1 or more is at 52 cm⁻¹ (38% O, 28% Ge and 27% Ga), and adds 0.23. The polar vibrations' mean frequency, weighted by what each adds and taken over inverse squares, is 113 cm⁻¹.", "Optical vibrations at Γ, without the longitudinal shift, run from 52 to 819 cm⁻¹, and number 153. The lowest one's kinetic energy is 38% O, 28% Ge and 27% Ga, and the highest one's 91% O. With the field that a long polar wave brings, the highest frequency in any direction is 837 cm⁻¹."]}, "run_times": {"this_calculation": ["Our DFT code, BLYP DFPT Γ-point phonons, permittivity and Born charges with their ground state (52 atoms, 16 k-points, further k-points of its own for the field's response): 6.3 min on 16 vCPUs (Intel Xeon)."]}}